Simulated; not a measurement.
{"formula": "Sn(NH2)2F2", "space_group": "C2/m", "property": "relaxed structure and formation energy", "method": {"name": "r²SCAN+rVV10", "program": "dft", "known_error": "On molecular and organic crystals with hydrogen in our tests, none with a Hubbard U, it put 14 formation energies 0.1 eV per atom below their measured enthalpies, and made volumes 5% too small, on average. Its competing phases and elements may have used any of our builds. Put on one zero, their energies agreed within 0.13 meV per atom in nine of ten, but about one magnetic run in fifty ended in another state."}, "notes": ["A learned potential took the relaxation's first steps, and DFT finished it. No distortion of lower symmetry was looked for, except any that an order of spins or orbitals brings, so the crystal may be unstable against one.", "The values with spin–orbit coupling rest on a further run, with no atom moved. All the others leave it out.", "The hull is built from a list of measured and predicted phases of these elements, in the same method. Most of those were relaxed by a learned potential and then loosely by DFT, which in a few left the potential's cell as it was.", "The formation energy leaves out zero-point energy, which matters with so much hydrogen, and in our tests those of compounds rich in N–H bonds lay 0.06 to 0.19 eV per atom below their measured enthalpies.", "A label such as H1 counts that element's sites, in the structure's order.", "Our list of phases has no other structure of this formula, so none was compared.", "The gap in r²SCAN+rVV10 is typically 20 to 30% too narrow, by our tests."], "values": {"formation_energy_eV_per_atom": -1.113, "energy_above_hull_meV_per_atom": 0, "cohesive_energy_eV_per_atom": 3.8, "band_gap_eV": 3.75, "gap_is_direct": false, "least_direct_gap_eV": 3.82, "density_g_per_cm3": 3.79, "volume_Å3_per_atom": 9.19, "magnetic_order": "none", "formation_energy_with_spin_orbit_eV_per_atom": -1.11, "band_gap_with_spin_orbit_eV": 3.75, "least_direct_gap_with_spin_orbit_eV": 3.82, "dimensions_of_bonding": 1, "is_polar": false, "nearest_neighbours_Å": {"N–H": 1.02, "H–F": 1.84, "Sn–F": 2.01}, "neighbours": {"Sn": "2 F at 2.01 Å and 4 N at 2.15 Å [SnF₂N₄ octahedron, angles 81 to 99°]", "N": "2 H at 1.02 and 1.03 Å (108° apart) and 2 Sn at 2.15 Å (Sn–N–Sn 99°)", "H1": "1 N at 1.03 Å, facing 1 F at 1.84 Å (N–H···F 176°)", "H2": "1 N at 1.02 Å, facing 2 F at 2.24 Å (N–H···F 133°)", "F": "1 H at 1.84 Å (bonded to another atom) and 1 Sn at 2.01 Å"}, "shortest_distances_of_other_pairs_Å": {"Sn–Sn": 3.27}, "lowest_mixture_of_other_formulas": [{"formula": "Sn(NH3)2F4", "space_group": "P2_1/c", "share_of_atoms": 0.657, "formation_energy_eV_per_atom": -1.408, "structure_is_from": "the Materials Project"}, {"formula": "NH4F·NH3", "space_group": "Pca2_1", "share_of_atoms": 0.202, "formation_energy_eV_per_atom": -0.725, "structure_is_from": "the Materials Project"}, {"formula": "N2", "space_group": "P4_2/mnm", "share_of_atoms": 0.081, "formation_energy_eV_per_atom": -0.047, "structure_is_from": "the Materials Project"}, {"formula": "Sn", "share_of_atoms": 0.061}], "energy_above_that_mixture_meV_per_atom": -38}, "measured": ["Measured at 293 K: a = 10.729 Å, b = 3.260 Å, c = 5.058 Å and β = 105.71° (Reusch and Schweda, Solid State Sciences 1, 233, 1999; COD 1519014). That crystal had deuterium in place of hydrogen. The relaxed volume is 2.8% smaller. In the measured cell, the relaxed fractional coordinates put every atom within 0.06 Å of its measured place.", "Measured: volume 9.46 Å³/atom (293 K, diffraction)."], "structure": {"cell": {"a": 10.676, "b": 3.265, "c": 4.974, "beta": 107.35}, "sites": [["Sn", "2a", 0, 0, 0], ["N", "4i", 0.3891, 0, 0.7629], ["H", "4i", 0.294, 0, 0.7696], ["H", "4i", 0.3872, 0, 0.5567], ["F", "4i", 0.1195, 0, 0.7548]], "relaxed_in": "r²SCAN+rVV10", "before_relaxation": {"source": "a measured one, of the deuterated compound, from the Crystallography Open Database", "space_group": "C2/m", "cell": {"a": 10.729, "b": 3.26, "c": 5.058, "beta": 105.71}, "sites": [["Sn", "2a", 0, 0, 0], ["N", "4i", 0.3933, 0, 0.7706], ["H", "4i", 0.299, 0, 0.7762], ["H", "4i", 0.39, 0, 0.566], ["F", "4i", 0.1188, 0, 0.7537]]}}, "notes_on_the_results": {"notes": ["Through its 4 N and 2 F, Sn shares edges with 2 Sn.", "The strongest bonds, judged by their lengths, form chains, and the shortest contact between those is H–F at 1.84 Å. Between atoms other than H it is N–F at 2.87 Å.", "The formation energy is relative to grey Sn, N₂ molecules, H₂ molecules and F₂ molecules.", "The relaxed crystal is itself among the listed phases, one from the Materials Project, and the Materials Project or the COD lists a sample in its space group.", "No moments survive from a start with parallel spins.", "The band gap is indirect, from the zone-boundary point k = (1, 0, 0) to Γ. The least direct gap lies at Γ. Here k is in the reciprocal axes of the conventional cell."]}, "run_times": {"relaxation_and_ground_state": ["r²SCAN+rVV10 single point, 2 runs (9 atoms): 5 s (72 k-points) and 6 s (120 k-points, spin-polarised) on 4 vCPUs (AMD EPYC).", "r²SCAN+rVV10 relaxation (9 atoms, 120 k-points, 10 steps): 12 s on 4 vCPUs (AMD EPYC).", "r²SCAN+rVV10 relaxation (9 atoms, 450 k-points, 2 steps): 4 s on 16 vCPUs (AMD EPYC).", "r²SCAN+rVV10 single point with band energies (9 atoms, 120 k-points, bands at 217 k-points): 5 s on 16 vCPUs (AMD EPYC).", "r²SCAN+rVV10 single point with band energies, 3 runs (9 atoms, 120 k-points): from 4 s (bands at 10 k-points) to 6 s (bands at 21 k-points) on 4 vCPUs (AMD EPYC), summing to 15 s.", "r²SCAN+rVV10+SOC single point with band energies (9 atoms, 72 k-points, bands at 12 k-points): 5 s on 16 vCPUs (AMD EPYC).", "Together these used 6.3 vCPU-minutes."]}}